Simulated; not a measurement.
{"step": "CCCC* → CCC* + C*", "face": "MnP-type RhSi(011)", "about": "Part of a survey of atoms and small clusters of C, B, Si and P, some with N or O, which a precursor or co-reactant might leave in the thermal atomic layer deposition of RhSi on itself. The slab was cut from the crystal at rev-vdW-DF2's lattice (a = 5.570, b = 3.107, c = 6.393 Å), and is 7.0 Å thick, with its lowest 50% of atoms held and Si outermost. In rev-vdW-DF2 it had the lowest surface energy of 38 endings of 9 low-index faces that aren't polar, each in its smallest cell, at chemical potentials midway between those of the film's equilibria with its two neighbouring solids. In rev-vdW-DF2's tests of this slab with Cl, CO and an adatom, a finer k-mesh than the energies' moved an energy of adsorption by up to 0.02 eV (1.2%), and more held layers by 0.05 eV (3.8%), where the percentages are of those energies' mean size. The film is taken to be this form of the crystal, though it may grow in another, or be amorphous.", "method": "Plane-wave PAW DFT in our DFT code. rev-vdW-DF2 made the structures and vibrations, from starts that learned potentials proposed, and r²SCAN+rVV10, optB88-vdW and RPBE are single points on those structures. optB88-vdW is close kin to rev-vdW-DF2, so their agreement shows little, and RPBE has no dispersion, so it binds large fragments too weakly. A star marks what is adsorbed. Each fragment is alone in its cell on a clean face, where a film that grows is crowded and rough. Energies are electronic, with no zero-point energy unless they say so. The slab is Rh48Si48, with its lowest 48 atoms held, in a cell of 1.58 nm² by 22.5 Å, with a dipole correction. Its k-mesh is 2×2 shifted for structures and 2×2 shifted for energies, which are extrapolated from a Gaussian smearing of 0.2 eV. Each energy had a search for lower electronic states. rev-vdW-DF2's also tested for a magnet, and the other methods have spin only where it found one. Wavenumbers are with the slab held still, so by the reduced mass the stretch of a bond to one of its atoms is too low, by up to about half where that atom is much the lighter. Reactants and products are each at their lowest found, and apart, from runs that aren't among those timed here. Atoms count as bonded within 1.22 times the sum of their covalent radii plus 0.1 Å, and hollows of different stacking aren't told apart.", "search": "The learned potential PET-MAD began 18 scans and 40 guesses with the bonds half made, and refined the lowest, which it also tried at 24 other places. Another learned potential climbed from 32 copies of the lowest tops. DFT tried 4 of the lowest paths, and a lower one may exist. Moves between sites and conformers are taken to be faster than the step. One calculator jumped between all these structures, which is the likely cause of any warning on its trajectory's energy.", "known_errors": ["Against 15 barriers of small molecules on Ru, Rh, Ir and NiAl, derived from measurements (three are those of functionals that match molecular beams, one of them RPBE), the mean absolute error was 0.41 eV (46% of the mean size) in rev-vdW-DF2, 0.50 (55%) in r²SCAN+rVV10, 0.35 (39%) in optB88-vdW and 0.16 (18%) in RPBE. On average rev-vdW-DF2 put the 7 from the gas 0.56 eV (77%) too low, the 5 splittings on the surface 0.29 eV (31%) too low and the 3 recombinations 0.28 eV (22%) too high. In rev-vdW-DF2, 29 differences between them of over 0.2 eV (0.87 on average) were 58% off, and 86% had the right sign. So rev-vdW-DF2 missed our pass mark (0.2 eV and 25%, with differences under 50% off and 85% right in sign). RPBE met it. Trends between faces are barely tested. No measured case had a halogen, a precursor or a large ligand, or was on Mo or a silicide.", "No measured case had B, Si, P, a bare cluster or a C–C scission, and the error in an energy of formation grows with each atom.", "A random 162 steps were searched again on PET-MAD alone, about three times as hard and from another seed. In rev-vdW-DF2 its top was over 0.1 eV lower (about 14% of a typical barrier) in 24, and that much higher in 11. Only 10 of the lower ones were converged saddles that lead to the products, and those were at most 0.5 eV lower.", "As a test of the program alone, VASP made r²SCAN+rVV10 single points on the same structures for 1099 steps of smaller fragments without spin. Its barriers differed from our DFT code's by a mean 0.004 eV (0.6% of their mean size), and by at most 0.03."], "outcome": "The top is a saddle that was converged on DFT's forces, with a negative curvature along its mode. DFT relaxations from its two sides gave the structures before and after it. Those could stop at 0.05 eV/Å, so either may be a shelf and no true minimum.", "top_above_the_reactants_eV": {"rev-vdW-DF2": 2.09, "r²SCAN+rVV10": 2.25, "optB88-vdW": 2.21, "RPBE": 2.23, "range": "0.16 eV, 7% of their mean size (0.16 eV without RPBE)"}, "reaction_energy_eV": {"rev-vdW-DF2": 1.2, "r²SCAN+rVV10": 1.29, "optB88-vdW": 1.36, "RPBE": 1.38, "range": "0.18 eV, 14% of their mean size (0.16 eV without RPBE)", "signs": "agree"}, "rates": {"about": "By transition-state theory, at kT/h over the highest in free energy of the top and the two sides, with no tunnelling, diffusion or count of equivalent paths. Where two fragments meet, a constant is per site, and is to be multiplied by both coverages. The adsorbate's atoms vibrate harmonically on a rigid slab, with imaginary modes and those under 50 cm⁻¹ raised to that, which understates the entropy of what is loosely bound.", "°C": [200, 300, 400], "forward": {"rev-vdW-DF2_zero_point_change_to_the_top_eV": -0.06, "rev-vdW-DF2_prefactor_over_the_top_at_300_°C_per_s": "1.5e+12", "log10_rate_constant_per_s": {"rev-vdW-DF2": [-9.4, -5.6, -2.9], "r²SCAN+rVV10": [-11.1, -7.0, -4.2], "optB88-vdW": [-10.7, -6.7, -3.9], "RPBE": [-10.9, -6.9, -4.0], "range": [1.7, 1.4, 1.3], "range_without_RPBE": [1.7, 1.4, 1.3]}}, "backward": {"rev-vdW-DF2_zero_point_change_to_the_top_eV": -0.03, "rev-vdW-DF2_prefactor_over_the_top_at_300_°C_per_s": "8.3e+12", "log10_rate_constant_per_s": {"rev-vdW-DF2": [3.7, 5.3, 6.5], "r²SCAN+rVV10": [2.9, 4.7, 5.9], "optB88-vdW": [4.1, 5.7, 6.8], "RPBE": [4.0, 5.6, 6.7], "range": [1.2, 1.0, 0.9], "range_without_RPBE": [1.2, 1.0, 0.9]}}}, "in_rev-vdW-DF2": {"apart": {"CCCC*": "C to 1 Rh and 1 Si; C to 1 Si", "C*": "C to 2 Rh and 2 Si", "CCC*": "C to 2 Rh and 1 Si; C to 1 Rh; C to 1 Rh and 1 Si"}, "along_the_path": {"before": {"eV_against_the_top_on_the_structures_mesh": -1.73, "parting_C3–C4_Å": 1.44, "bonded": "C to 1 Rh and 1 Si (×2); C to 1 Rh; C to 2 Rh and 2 Si"}, "top": {"eV_against_the_top_on_the_structures_mesh": 0.0, "parting_C3–C4_Å": 2.24, "bonded": "C to 1 Rh and 1 Si (×2); C to 1 Rh; C to 2 Rh and 2 Si"}, "after": {"eV_against_the_top_on_the_structures_mesh": -0.13, "parting_C3–C4_Å": 2.64, "bonded": "C to 1 Rh and 1 Si; C to 1 Rh; C to 2 Rh and 1 Si; C to 2 Rh and 2 Si"}}, "at_the_top": {"bonds_to_the_slab_Å": {"C1–Si(s)": [1.83], "C1–Rh(s)": [2.3], "C2–Rh(s)": [2.3], "C3–Si(s)": [1.87], "C3–Rh(s)": [2.17], "C4–Si(s)": [1.83, 1.94], "C4–Rh(s)": [2.07, 2.29]}, "own_bonds_Å": {"C1–C2": 1.29, "C2–C3": 1.34}, "bader_charge_e": -3.07, "bader_charges_e": {"C1": -0.7, "C2": -0.25, "C3": -0.65, "C4": -1.47}, "work_function_eV": {"clean": 4.84, "with_it": 4.97}, "d_band_centre_of_the_bonded_atoms_when_clean_eV": -2.06, "largest_move_of_a_slab_atom_Å": 0.56, "wavenumbers_cm-1": "192i 231 267 303 359 411 429 457 516 706 1261 1744", "structure_Å": "C1 0.00 0.00 1.42; C2 0.58 -1.15 1.43; C3 1.04 -2.34 0.99; C4 3.21 -2.89 0.85; Rh(s) -0.60 -1.04 -0.55; Si(s) -0.37 1.38 0.28; Rh(s) 2.04 -1.98 -0.89; Si(s) 1.67 -4.04 0.52; Rh(s) 4.02 -3.98 -0.70; Si(s) 4.31 -1.58 0.22"}}, "run_times": ["a search for a fragment's poses with the learned potential PET-MAD (100 atoms): 629 s on 16 vCPUs (Intel Xeon).", "a search for a step's saddles with the learned potential PET-MAD (100 atoms): 1,715 s on 16 vCPUs (Intel Xeon).", "rev-vdW-DF2 search for a saddle and its ends in our DFT code, with the learned potential PET-MAD choosing the steps, 2 runs (100 atoms): 977 to 1,110 s each on 16 vCPUs (AMD EPYC, Intel Xeon).", "rev-vdW-DF2 relaxation of a slab in our DFT code (96 atoms): 34 s on 16 vCPUs (AMD EPYC).", "rev-vdW-DF2 single point on a slab in our DFT code, with a search for lower electronic states, 3 runs (96 to 100 atoms): 20 to 235 s each on 16 vCPUs (AMD EPYC).", "r²SCAN+rVV10 single point on a slab in our DFT code, with a search for lower electronic states, 2 runs (96 to 100 atoms): 98 to 199 s each on 16 vCPUs (AMD EPYC, Intel Xeon).", "optB88-vdW single point on a slab in our DFT code, with a search for lower electronic states, 2 runs (96 to 100 atoms): 34 to 140 s each on 16 vCPUs (AMD EPYC, Intel Xeon).", "RPBE single point on a slab in our DFT code, with a search for lower electronic states, 2 runs (96 to 100 atoms): 19 to 47 s each on 16 vCPUs (AMD EPYC, Intel Xeon).", "searches for saddles and their ends with a learned potential, and not DFT (100 atoms): 6 s on one shared H100.", "rev-vdW-DF2 force constants of an adsorbate by finite differences in our DFT code (100 atoms): 713 s on 16 vCPUs (AMD EPYC)."]}